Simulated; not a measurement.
{"material": "A free film of monoclinic (P2₁/c) Hf0.5Zr0.5O2 with (-101) faces, 8 layers of cations thick, at its crystal's own lattice, with 4 × (H2O taken up) on each face of the cell", "series": ["A free film of monoclinic (P2₁/c) Hf0.5Zr0.5O2 with (-101) faces, 8 layers of cations thick, at its crystal's own lattice, with both faces ended alike. What changes is the ending.", "A free film of a compound in the phase monoclinic (P2₁/c) with (-101) faces, 8 layers of cations thick, at its crystal's own lattice, with 4 × (H2O taken up) on each face of the cell. What changes is the compound.", "A free film of Hf0.5Zr0.5O2 with faces that come from the fluorite cube's {110}, 8 layers of cations thick, at its crystal's own lattice, with 4 × (H2O taken up) on each face of the cell. What changes is the phase and its face.", "A free film of monoclinic (P2₁/c) Hf0.5Zr0.5O2 with (-101) faces, 8 layers of cations thick, at its crystal's own lattice, with n × (H2O taken up) on each face of the cell. What changes is the number n."], "method": "Plane-wave PAW DFT in VASP 6.6.1, with static nuclei and a 600 eV cutoff, on a neutral periodic film of Hf8Zr8O40H16 with 14 Å of vacuum and a dipole correction. It was cut from the crystal's r²SCAN+rVV10 structure (indexed on a cell of 5.107, 5.209 and 5.268 Å at 90.0°, 99.2° and 90.0°), with a face of 5.209 × 6.726 Å at 90.0°. Hf and Zr fill alternate planes, which cross the film. Energies are on a 2×1 k-mesh that is shifted off Γ. Levels are on a 2×2 one with Γ, which can miss a band's edge, and so are HSE06's energies, as differences from r²SCAN+rVV10's. One-shot HSE06 is HSE06's energy and levels on r²SCAN+rVV10's orbitals, without self-consistency. There is no vibrational energy, substrate or electrode. The learned potential PET-MAD, with an electrostatic term of ours, relaxed 994 arrangements of a face on 2 cuts of the crystal, with the inside held, and then 64 whole films. It also relaxed 3 starts made from the forms that like films take at another thickness or strain, in a smaller cell or in a like compound, or from its own with Hf and Zr exchanged. With steps from PET-MAD, r²SCAN+rVV10 relaxed 6 structures, and this is the lowest that keeps the phase. The others ended +0.09, +0.16, +0.17, +0.25 and +0.26 eV from it. No larger cell was searched, and no other phase unless this film or a like one fell into it. Every atom was free, with no symmetry. The other functionals' values are single points on that structure and on its crystal's. By our own marks, a film keeps its phase if at most a twentieth of its middle layers' bonds break, as few are new, and as vectors they lie within 0.42 Å of the crystal's on average. A bond that moves by over 1.2 Å counts as broken.", "known_errors": ["r²SCAN+rVV10's adsorption energies of water, with no vibrations, against 10 heats measured on oxides' powders: 39% off on average (our mark is 25%), and 10 are too large in size; the changes between them are 59% off (mark 50%), and 26 of 33 go the right way. This missed our marks.", "r²SCAN+rVV10's adsorption energies of water and ammonia, with no vibrations, against 6 from thermal desorption off single faces of TiO2 and MgO: 24% off on average (our mark is 25%), and 5 are too large in size; the changes between them are 40% off (mark 50%), and 6 of 6 go the right way. This met our marks.", "r²SCAN+rVV10's surface energies with water, against 7 measured on powders: 62% off on average (our mark is 25%), and 0 are too large in size; the changes between them are 92% off (mark 50%), and 13 of 17 go the right way. This missed our marks.", "The crystals' ionisation energies in HSE06, one-shot or self-consistent, against 9 from photoemission on oxides and GaN: 7% off on average (our mark is 10%), and 3 are too large in size; the changes between them are 71% off (mark 50%), and 24 of 27 go the right way. This missed our marks.", "A search with twice the effort, from another seed, found a lower form, by over 0.02 J/m², in 3 of 34 films with an ending or moved ions that keep their phase. The largest gain was 0.09 J/m², or 8% of their mean surface energy.", "The records give the forms so found, but a film with no such start may have missed as much.", "With hydrogen on the faces, the levels depend on which of several nearly tied arrangements is lowest. In 33 of our first 94 watered films with several forms, those within 0.1 eV of each other differed by over 0.5 eV in the vacuum's step, and by up to 1.9 eV, or 30% of an ionisation energy.", "In PBEsol, Quantum ESPRESSO's energies for each area differ from VASP's by 1.1% on average, in 82 of our bare films.", "On average over the 306 of our bare Hf0.5Zr0.5O2 films that had both, one-shot HSE06 differs from self-consistent HSE06 by 0.2% in the energy for each area, +0.05 eV (+0.6%) in the ionisation energy and +0.13 eV (+2.4%) in the gap."], "doubts": ["Some of these results are doubtful; see the notes after them."], "thickness_at_the_crystal's_density_nm": 1.58, "r²SCAN+rVV10_phase": "Of the 78 bonds that its middle has as cut, it has broken 0, and it has made 0 new. As vectors they lie 0.06 Å from the crystal's. The coordination there is 6.7. So it keeps its phase.", "energies": {"about": "The film's energy over that of its crystal and the gases, for the area of its two faces, so it's their mean. The cell takes up 8 H2O, as free molecules at 0 K.", "surface_energy_J_per_m2": {"r²SCAN+rVV10": -0.629, "r²SCAN": -0.619, "PBEsol": -0.709, "LDA": -1.167, "one-shot HSE06": -0.448}, "the_compound's_usual_phase": "monoclinic (P2₁/c)", "the_film's_energy_over_that_phase's_crystal_and_the_gases_meV_per_cation": {"r²SCAN+rVV10": -171.9, "r²SCAN": -169.3, "PBEsol": -193.8, "LDA": -318.9, "one-shot HSE06": -122.3}, "coverage": "11.42 × (H2O taken up) per nm²", "energy_of_the_change_from_the_bare_film_eV": {"for": "each (H2O taken up)", "r²SCAN+rVV10": -1.288, "r²SCAN": -1.174, "PBEsol": -1.154, "LDA": -1.5, "one-shot HSE06": -1.018, "methods_agree_on_the_sign": "yes"}}, "r²SCAN+rVV10_stress": {"about": "The film's stress beyond its crystal's, as the mean of its two faces. It's positive where a face would shrink, and x is along the cell's first axis.", "surface_stress_N_per_m": {"xx": 0.54, "yy": -0.06, "xy": 0.0}}, "levels_eV": {"the_top's_vacuum_over_the_bottom's": {"r²SCAN+rVV10": 0.0, "r²SCAN": 0.0, "PBEsol": 0.0, "LDA": 0.0}, "about_the_edges": "Against the vacuum beside each face. The film's own edges are its last filled and first empty levels, wherever in the film they lie. The crystal's edges are those of the bulk, placed by the mean potential at the middle layers' cations, so they leave out surface states and confinement.", "the_film's_own_edges": {"r²SCAN+rVV10": {"top": {"ionisation_energy": 6.96, "electron_affinity": 2.61}, "bottom": {"ionisation_energy": 6.96, "electron_affinity": 2.61}, "gap": 4.35}, "one-shot HSE06": {"top": {"ionisation_energy": 7.7, "electron_affinity": 2.16}, "bottom": {"ionisation_energy": 7.7, "electron_affinity": 2.16}, "gap": 5.54}}, "the_crystal's_edges": {"r²SCAN+rVV10": {"top": {"ionisation_energy": 6.95, "electron_affinity": 2.68}, "bottom": {"ionisation_energy": 6.95, "electron_affinity": 2.68}, "gap": 4.27}, "one-shot HSE06": {"top": {"ionisation_energy": 7.68, "electron_affinity": 2.23}, "bottom": {"ionisation_energy": 7.68, "electron_affinity": 2.23}, "gap": 5.45}}, "change_in_the_crystal's_ionisation_energy_from_the_bare_film_as_the_faces'_mean": {"r²SCAN+rVV10": 0.25, "one-shot HSE06": 0.24, "methods_agree_on_the_sign": "yes"}}, "r²SCAN+rVV10_structure": {"about": "Coordinations are Hoppe's effective ones, with their weighted bond lengths. An anion's charge is Bader's, with its hydrogens'. A face's anions are those down to 1.2 Å under its outer layer of cations.", "space_group_within_0.05_A": "P2_1", "its_cut_leaves_two_like_faces": true, "the_crystal": {"coordination": 6.7, "bond_A": 2.134, "bader_charge_e": 2.66, "anions": ["4 O on 3 cations at 2.09 Å, -1.31 e", "4 O on 4 cations at 2.20 Å, -1.36 e"]}, "layers_of_cations_from_the_top": {"coordination": [6.6, 6.7, 6.7, 6.7, 6.7, 6.7, 6.7, 6.6], "bond_A": [2.134, 2.131, 2.132, 2.133, 2.133, 2.132, 2.131, 2.134], "bader_charge_e": [2.68, 2.66, 2.66, 2.66, 2.66, 2.66, 2.66, 2.68]}, "spacings_between_them_A": [2.025, 1.992, 1.983, 1.984, 1.983, 1.992, 2.025], "their_changes_from_the_crystal's_percent": [2.4, 1.0, 0.2, 0.7, 0.2, 1.1, 2.4], "each_face's_anions_and_any_foreign_ones_inside": {"top": ["3 O on 3 cations at 2.09 Å, -1.30 e", "2 OH on 1 cation at 2.10 Å, -0.69 e", "1 OH on 2 cations at 2.15 Å, -0.69 e", "1 OH on 3 cations at 2.28 Å, -0.70 e", "1 OH2 on 0 cations, +0.01 e", "1 OH2 on 1 cation at 2.22 Å, -0.01 e"], "bottom": ["3 O on 3 cations at 2.09 Å, -1.30 e", "2 OH on 1 cation at 2.10 Å, -0.69 e", "1 OH on 2 cations at 2.15 Å, -0.69 e", "1 OH on 3 cations at 2.28 Å, -0.70 e", "1 OH2 on 0 cations, +0.01 e", "1 OH2 on 1 cation at 2.22 Å, -0.01 e"]}, "cell_A": [[5.209, 0.0, 0.0], [0.0, 6.726, 0.0], [0.0, 0.0, 34.0]], "fractional_positions": {"O": "0.8615 0.2349 0.7941; 0.8279 0.8772 0.7649; 0.3102 0.7822 0.7625; 0.2005 0.3903 0.7432; 0.6979 0.5335 0.7300; 0.7132 0.1173 0.7037; 0.2410 0.0482 0.7030; 0.3376 0.6408 0.6806; 0.8370 0.7962 0.6717; 0.7624 0.3882 0.6489; 0.2470 0.3121 0.6436; 0.1708 0.8953 0.6202; 0.6672 0.0633 0.6129; 0.7479 0.6452 0.5914; 0.2621 0.5712 0.5845; 0.3315 0.1598 0.5615; 0.8326 0.3207 0.5553; 0.7606 0.9073 0.5324; 0.2452 0.8349 0.5255; 0.1639 0.4162 0.5025; 0.6640 0.5837 0.4975; 0.7451 0.1650 0.4745; 0.2607 0.0927 0.4676; 0.3326 0.6792 0.4448; 0.8315 0.8401 0.4385; 0.7621 0.4287 0.4155; 0.2480 0.3548 0.4087; 0.1672 0.9366 0.3871; 0.6710 0.1047 0.3798; 0.7471 0.6878 0.3565; 0.2625 0.6117 0.3511; 0.3370 0.2038 0.3283; 0.8376 0.3591 0.3194; 0.7410 0.9517 0.2970; 0.2132 0.8826 0.2964; 0.1980 0.4665 0.2700; 0.7006 0.6097 0.2568; 0.8102 0.2178 0.2376; 0.3282 0.1227 0.2352; 0.3618 0.7651 0.2059", "H": "0.7145 0.3176 0.7887; 0.3958 0.7743 0.7875; 0.9972 0.2917 0.7770; 0.8314 0.0145 0.7767; 0.0101 0.8263 0.7661; 0.2379 0.5230 0.7541; 0.8790 0.4954 0.7319; 0.1280 0.0417 0.7256; 0.6280 0.9583 0.2744; 0.3791 0.5046 0.2681; 0.7381 0.4770 0.2460; 0.5104 0.1736 0.2339; 0.3316 0.9855 0.2233; 0.4974 0.7083 0.2230; 0.8958 0.2256 0.2125; 0.2148 0.6825 0.2113", "Hf": "0.5647 0.8291 0.7143; 0.0508 0.6083 0.6387; 0.5468 0.3521 0.5955; 0.0445 0.1283 0.5213; 0.5445 0.8716 0.4787; 0.0469 0.6479 0.4046; 0.5509 0.3917 0.3614; 0.0648 0.1709 0.2858", "Zr": "0.4545 0.3444 0.6970; 0.9491 0.0894 0.6535; 0.4594 0.8674 0.5796; 0.9592 0.6114 0.5371; 0.4592 0.3884 0.4630; 0.9594 0.1324 0.4205; 0.4491 0.9105 0.3465; 0.9545 0.6556 0.3030"}}, "notes_on_the_results": {"doubts": ["Some of its molecules are on no cation, and can turn at little cost, so its levels and the vacuum's step are those of just one of many nearly tied arrangements."]}, "run_times": ["a crystal's r²SCAN+rVV10 relaxation in VASP, with steps from PET-MAD (12 atoms): 255 s on 16 vCPUs (AMD EPYC).", "a search of the faces with the learned potential PET-MAD, 6 runs (48 to 72 atoms): 167 to 685 s each on 16 vCPUs (AMD EPYC, Intel Xeon).", "a film's r²SCAN+rVV10 relaxation in VASP, with steps from PET-MAD, 12 runs (48 to 72 atoms): 436 to 1,959 s each on 16 vCPUs (AMD EPYC, Intel Xeon).", "relaxations with the learned potential PET-MAD, 3 runs (48 to 72 atoms): 52 to 55 s each on 8 vCPUs (AMD EPYC).", "a film's single points in VASP, in r²SCAN+rVV10, r²SCAN, PBEsol and the LDA, with Bader's charges by critic2, 2 runs (48 to 72 atoms): 437 to 909 s each on 16 vCPUs (AMD EPYC, Intel Xeon).", "a film's one-shot HSE06 single point in VASP, after one in r²SCAN+rVV10, 2 runs (48 to 72 atoms): 672 to 1,476 s each on 16 vCPUs (AMD EPYC, Intel Xeon).", "a crystal's single points in VASP, in r²SCAN+rVV10, r²SCAN, PBEsol and the LDA, with Bader's charges by critic2 (12 atoms): 119 s on 8 vCPUs (Intel Xeon).", "a crystal's one-shot HSE06 single point in VASP, after one in r²SCAN+rVV10, 2 runs (12 atoms): 100 to 210 s each on 8 vCPUs (AMD EPYC, Intel Xeon).", "a crystal's single points in VASP, in r²SCAN+rVV10, r²SCAN, PBEsol and the LDA, with Bader's charges by critic2 (12 atoms): 322 s on 16 vCPUs (AMD EPYC).", "a film's HSE06 single point in VASP, after one in r²SCAN+rVV10 (48 atoms): 4,838 s on 32 vCPUs (Intel Xeon).", "a crystal's HSE06 single point in VASP, after one in r²SCAN+rVV10 (12 atoms): 904 s on 16 vCPUs (AMD EPYC).", "a molecule's r²SCAN+rVV10 relaxation in VASP, and its single points in the other functionals (3 atoms): 457 s on 16 vCPUs (AMD EPYC)."]}